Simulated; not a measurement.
{"formula": "AgCuFe2O4", "space_group": "P-6m2", "property": "piezoelectric response", "method": {"name": "r²SCAN+U (U = 2.5 eV on Fe), from the Berry phases and stresses of strained cells, the Born charges and the vibrations at Γ, at 0 K, with those charges from Berry phases, and with the electronic permittivity in HSE06, in its magnetic order and averaged over that order's domains", "program": "dft", "known_error": "In our tests of r²SCAN on three crystals like wurtzite, d₃₃ was 2 to 20% from the measured one, and a soft crystal's coefficients, or those whose electrons' and atoms' parts largely cancel, can be much further off; none of those tests was on a magnet."}, "notes": ["Perturbation theory here doesn't take r²SCAN with spin, so the electronic permittivity, on which k² and g rest in part, is HSE06's. In our tests HSE06's electronic permittivity was 5% below the measured one in MnO, and 7 to 25% below PBEsol+U's in four oxides.", "The coefficients are the independent ones of one structural domain, in Voigt's notation, with x along a and y in the plane of a and b. e is for a held strain, and d for a free crystal. Both change sign in the inverted crystal.", "The remaining notes are on the crystal's structure and ground state.", "r²SCAN binds monovalent Cu in oxides too weakly against divalent Cu and the metal, by about 0.1 eV for each Cu atom in our test against measurement. So it makes Cu₂O unstable against CuO and Cu, though the real one is stable.", "In our tests on oxides, the gap in r²SCAN with a U missed measured ones by 0.5 eV on average, and was about as often too wide as too narrow.", "r²SCAN+U can choose the wrong magnetic order, or give one to a crystal that really has none."], "caution": "Some of these results are doubtful; see the notes after them.", "structure": {"cell": {"a": 3.042, "c": 11.935}, "sites": [["Ag", "1a", 0, 0, 0], ["Cu", "1d", "1/3", "2/3", 0.5], ["Fe", "2i", "2/3", "1/3", 0.2606], ["O", "2g", 0, 0, 0.1749], ["O", "2h", "1/3", "2/3", 0.347]], "relaxed_in": "r²SCAN+U (U = 2.5 eV on Fe)", "starting_structure": "a calculated one from the Open Quantum Materials Database"}, "values": {"largest_longitudinal_e_C_per_m2": 0.0, "largest_longitudinal_d_pC_per_N": 0.0, "largest_shear_d_pC_per_N": 0.0, "size_of_hydrostatic_d_pC_per_N": 0.0, "largest_longitudinal_g_mV_m_per_N": 0.1, "largest_thickness_coupling_k2_percent": 0.0, "largest_shear_thickness_coupling_k2_percent": 0.0, "largest_clamped_film_e31f_C_per_m2": 0.0, "largest_harvesting_figure_GPa": 0.0, "e_C_per_m2": {"e22": 0.0}, "d_pC_per_N": {"d22": 0.0}, "elastic_constants_GPa": {"C11": 222, "C12": 82.4, "C13": 105, "C33": 433, "C44": 15.5}}, "ground_state": {"method": "r²SCAN+U", "program": "dft", "energy_above_hull_meV_per_atom": 59, "magnetic_order": "antiferromagnetic"}, "notes_on_the_results": {"notes": ["The longitudinal e is largest in size along the lattice's [1 −1 0], at 0.00 C/m². Of that, 0.00 comes from the electrons with the atoms held, and 0.00 from the atoms' shifts.", "A plate's most nearly longitudinal thickness vibration has a coupling k² of under 0.1%, however the plate is cut. A shear thickness vibration's k² is under 0.1% in any cut.", "In a film that its substrate holds in the plane, the transverse coefficient e₃₁,f, which is the charge on its faces for a stretch in the plane, is up to 0.00 C/m² in size, with the film's normal along the lattice's [1 −1 0]. The harvesting figure e₃₁,f²/ε is under 0.1 GPa.", "In size, the largest longitudinal d is 0.0 pC/N, along the lattice's [1 −1 0]. The largest voltage coefficient g of a plate with electrodes on its faces, which is d over the free crystal's permittivity, both along its normal, is 0.1 mV m/N, along the lattice's [1 −1 0]. The largest shear coefficient of any cut is 0.0 pC/N in size, with the field along a, and the shear in a plane that contains the field. The crystal isn't polar, so an equal pressure on all sides gives no polarisation.", "No total e here reaches 0.1 C/m², and two programs' values can differ by 0.02 C/m², so e and the figures that follow from it are rough.", "For comparison, the crystal was relaxed again and calculated wholly in PBEsol, with a U of 3.5 eV on Fe. Its volume there is 1.0% smaller. Its gap on the k-mesh is then 0.81 eV. That gives a largest longitudinal e of 0.01 C/m² and d of 0.2 pC/N. That relaxation, and any run in PBEsol with phonons or Berry phases, count in this record's times, but not in its values.", "The remaining notes are on the crystal's structure and ground state.", "In its magnetic order, a distortion strains the crystal by up to 0.2%, which is averaged out in the structure that is given."]}, "run_times": {"this_property": ["r²SCAN+U finite-difference Γ-point phonons with their ground state (32 atoms, 72 k-points, spin-polarised): 56 min on 16 vCPUs (Intel Xeon).", "r²SCAN+U single point with Berry-phase polarisation, 44 runs (32 atoms, spin-polarised): from 44 s (132 k-points) to 7.6 min (192 k-points) on 16 vCPUs, summing to 2.3 h.", "HSE06 single point (32 atoms, 24 k-points, spin-polarised): 2.4 min on 16 vCPUs (Intel Xeon).", "HSE06 DFPT permittivity and Born charges with their ground state (32 atoms, 24 k-points, spin-polarised): 2.0 h on 32 vCPUs (Intel Xeon).", "PBEsol+U single point (32 atoms, 28 k-points, spin-polarised): 76 s on 4 vCPUs (Intel Xeon).", "PBEsol+U single point, 2 runs (32 atoms, spin-polarised): 54 s (108 k-points) and 89 s (96 k-points) on 16 vCPUs (Intel Xeon).", "PBEsol+U relaxation (32 atoms, 60 k-points, spin-polarised, 5 steps): 48 s on 16 vCPUs (AMD EPYC).", "PBEsol+U single point with band energies, 2 runs (32 atoms, 108 k-points, spin-polarised): 45 s (bands at 18 k-points) and 3.8 min (bands at 99 k-points) on 16 vCPUs (Intel Xeon).", "PBEsol+U DFPT Γ-point phonons, permittivity and Born charges with their ground state (32 atoms, 90 k-points, further k-points of its own for the field's response, spin-polarised): 11 min on 16 vCPUs (AMD EPYC).", "PBEsol+U single point with Berry-phase polarisation, 7 runs (32 atoms, 300 k-points, spin-polarised): 2.4 to 7.0 min each on 16 vCPUs (Intel Xeon), summing to 30 min.", "Together these used 127 vCPU-hours."]}}